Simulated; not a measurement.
{"formula": "BaMo2TeO9", "space_group": "P2_1", "property": "spin–orbit splittings at the band edges", "method": {"name": "r²SCAN with spin–orbit coupling", "program": "dft", "known_error": "In our tests on 11 semiconductors with no atom heavier than tellurium, r²SCAN's split-off energies were typically 5% under the measured ones (in Carrier and Wei, arXiv:cond-mat/0403409), while its gaps are usually too narrow, and its spin splittings have had only one test against measurement (Sakano et al., arXiv:1205.3005)."}, "notes": ["The bands, and so the gap, were made self-consistent with spin–orbit coupling, with no atom moved.", "Coordinates of k are in the reciprocal axes of the conventional cell.", "The remaining notes are on the crystal's structure and ground state.", "In a wide-gap oxide of Ti, V, Nb, Ta, Mo or W, the gap in r²SCAN is typically 0 to 15% below the measured edge of absorption, by our tests."], "structure": {"cell": {"a": 5.566, "b": 7.488, "c": 8.852, "beta": 90.74}, "sites": [["Ba", "2a", 0.2221, 0, 0.4333], ["Mo", "2a", 0.2759, 0.5273, 0.2719], ["Mo", "2a", 0.2893, 0.7065, 0.8254], ["Te", "2a", 0.1168, 0.2682, 0.9227], ["O", "2a", 0.0029, 0.1492, 0.6947], ["O", "2a", 0.0393, 0.4864, 0.8312], ["O", "2a", 0.0484, 0.3492, 0.1289], ["O", "2a", 0.2103, 0.6868, 0.0578], ["O", "2a", 0.211, 0.7237, 0.6343], ["O", "2a", 0.2737, 0.3727, 0.4183], ["O", "2a", 0.4716, 0.9081, 0.8566], ["O", "2a", 0.4844, 0.0495, 0.171], ["O", "2a", 0.4823, 0.6845, 0.3363]], "relaxed_in": "r²SCAN", "starting_structure": "a measured one from the Crystallography Open Database"}, "values": {"r²SCAN_gap_without_the_coupling_eV": 3.14, "r²SCAN_gap_with_the_coupling_eV": 3.12, "valence_top_at": "near k = (0.29, 0, −0.08)", "conduction_bottom_at": "near k = (0.06, 0, 0.12)", "valence_spin_splitting_meV": 6, "conduction_spin_splitting_meV": 21, "conduction_spin_splitting_coefficient_α_eV_Å": 0.18}, "ground_state": {"method": "r²SCAN", "program": "dft", "energy_above_hull_meV_per_atom": 4, "magnetic_order": "none"}, "notes_on_the_results": {"notes": ["Without the coupling, neither edge is a threefold level that lies clear of the other bands, so no split-off energy is given.", "Spins at the valence edge: the band's two branches lie 6.5 meV apart. The edge is a valley away from the k-points at which time reversal makes them meet, so it has no linear coefficient.", "Spins at the conduction edge: the band's two branches lie 21 meV apart. The edge lies 0.114 Å⁻¹ from Γ, where time reversal makes them meet, and 9.0 meV lower than the band there. Near Γ they part by 2αk, with a linear coefficient α of 0.18 eV Å roughly along [3 0 1], 0.05 along [0 1 0], and next to nothing at right angles to both. The spins keep mostly to one axis, roughly along [3 0 1]. Their component along it makes up 96% of their squared length, with each direction of k weighted by its splitting squared. By the same measure, Rashba's pattern makes up 1%. But the spin–orbit field that splits the branches keeps less to one axis than the spins do, since they follow it more fully along some axes than along others. The field's share, which is the largest α² over the sum of α² along α's three principal axes, is 92%, and counts as the overall share."]}, "run_times": {"this_property": ["r²SCAN+SOC single point with band energies (26 atoms, 24 k-points, with a search for the band edges over many further k-points): 93 s on 16 vCPUs (AMD EPYC)."]}}